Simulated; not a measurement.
{"step": "CHC(C)NCHC* → CCHNCC* + CH*", "face": "Ni(111)", "about": "Part of a network of reactions for the thermal atomic layer deposition of Ni on itself. The slab was cut from the crystal at rev-vdW-DF2's lattice (a = 3.497 Å), and is 6.1 Å thick, with its lowest 50% of atoms held. It's a magnet in rev-vdW-DF2, with up to 0.7 μB on an atom, and the learned potentials that proposed its structures take no spin. In rev-vdW-DF2's tests of this slab with Cl, CO and an adatom, a finer k-mesh than the energies' moved an energy of adsorption by up to 0.01 eV (0.8%), a wider cell (where the site was the same) by 0.007 eV (0.4%), and more held layers by 0.01 eV (0.6%), where the percentages are of those energies' mean size. r²SCAN+rVV10 makes the clean slab a stronger magnet than rev-vdW-DF2 does (0.81 μB an atom against 0.65), and can stand apart on it: counted from CH₄ and H₂, it puts a C atom 0.48 eV higher, against at most 0.13 on the pure metals without spin.", "method": "Plane-wave PAW DFT in our DFT code. rev-vdW-DF2 made the structures and vibrations, from starts that learned potentials proposed, and r²SCAN+rVV10, optB88-vdW and RPBE are single points on those structures. optB88-vdW is close kin to rev-vdW-DF2, so their agreement shows little, and RPBE has no dispersion, so it binds large fragments too weakly. A star marks what is adsorbed. Each fragment is alone in its cell on a clean face, where a film that grows is crowded and rough. Energies are electronic, with no zero-point energy unless they say so. The slab is Ni64, with its lowest 32 atoms held, in a cell of 0.85 nm² by 22.5 Å, with a dipole correction. Its k-mesh is 2×2 shifted for structures and 3×3 shifted for energies, which are extrapolated from a Gaussian smearing of 0.2 eV. Each energy had a search for lower electronic states. rev-vdW-DF2's also tested for a magnet, and the other methods have spin only where it found one. Wavenumbers are with the slab held still, so by the reduced mass the stretch of a bond to one of its atoms is too low, by up to about half where that atom is much the lighter. Reactants and products are each at their lowest found, and apart, from runs that aren't among those timed here. Atoms count as bonded within 1.22 times the sum of their covalent radii plus 0.1 Å, and hollows of different stacking aren't told apart.", "search": "The learned potential PET-MAD began 18 scans and 40 guesses with the bonds half made, and refined the lowest, which it also tried at 24 other places. Another learned potential climbed from 32 copies of the lowest tops. DFT tried 2 of the lowest paths, and a lower one may exist. Moves between sites and conformers are taken to be faster than the step. One calculator jumped between all these structures, which is the likely cause of any warning on its trajectory's energy.", "known_errors": ["Against 15 barriers of small molecules on Ru, Rh, Ir and NiAl, derived from measurements (three are those of functionals that match molecular beams, one of them RPBE), the mean absolute error was 0.41 eV (46% of the mean size) in rev-vdW-DF2, 0.50 (55%) in r²SCAN+rVV10, 0.35 (39%) in optB88-vdW and 0.16 (18%) in RPBE. On average rev-vdW-DF2 put the 7 from the gas 0.56 eV (77%) too low, the 5 splittings on the surface 0.29 eV (31%) too low and the 3 recombinations 0.28 eV (22%) too high. In rev-vdW-DF2, 29 differences between them of over 0.2 eV (0.87 on average) were 58% off, and 86% had the right sign. So rev-vdW-DF2 missed our pass mark (0.2 eV and 25%, with differences under 50% off and 85% right in sign). RPBE met it. Trends between faces are barely tested. No measured case had a halogen, a precursor or a large ligand, or was on Mo or a silicide.", "A random 162 steps were searched again on PET-MAD alone, about three times as hard and from another seed. In rev-vdW-DF2 its top was over 0.1 eV lower (about 14% of a typical barrier) in 24, and that much higher in 11. Only 10 of the lower ones were converged saddles that lead to the products, and those were at most 0.5 eV lower.", "As a test of the program alone, VASP made r²SCAN+rVV10 single points on the same structures for 1099 steps of smaller fragments without spin. Its barriers differed from our DFT code's by a mean 0.004 eV (0.6% of their mean size), and by at most 0.03."], "outcome": "The top is a saddle that was converged on DFT's forces, with a negative curvature along its mode. DFT relaxations from its two sides gave the structures before and after it. Those could stop at 0.05 eV/Å, so either may be a shelf and no true minimum.", "top_above_the_reactants_eV": {"rev-vdW-DF2": 0.68, "r²SCAN+rVV10": 0.71, "optB88-vdW": 0.69, "RPBE": 0.69, "range": "0.03 eV, 4% of their mean size (0.03 eV without RPBE)"}, "reaction_energy_eV": {"rev-vdW-DF2": -0.17, "r²SCAN+rVV10": -0.18, "optB88-vdW": -0.21, "RPBE": -0.27, "range": "0.10 eV, 48% of their mean size (0.04 eV without RPBE)", "signs": "agree"}, "rates": {"about": "By transition-state theory, at kT/h over the highest in free energy of the top and the two sides, with no tunnelling, diffusion or count of equivalent paths. Where two fragments meet, a constant is per site, and is to be multiplied by both coverages. The adsorbate's atoms vibrate harmonically on a rigid slab, with imaginary modes and those under 50 cm⁻¹ raised to that, which understates the entropy of what is loosely bound.", "°C": [200, 300, 400], "forward": {"rev-vdW-DF2_zero_point_change_to_the_top_eV": -0.06, "rev-vdW-DF2_prefactor_over_the_top_at_300_°C_per_s": "1.1e+13", "log10_rate_constant_per_s": {"rev-vdW-DF2": [6.4, 7.6, 8.5], "r²SCAN+rVV10": [6.0, 7.3, 8.2], "optB88-vdW": [6.3, 7.5, 8.4], "RPBE": [6.3, 7.5, 8.4], "range": [0.4, 0.3, 0.3], "range_without_RPBE": [0.4, 0.3, 0.3]}}, "backward": {"rev-vdW-DF2_zero_point_change_to_the_top_eV": -0.01, "rev-vdW-DF2_prefactor_over_the_top_at_300_°C_per_s": "3.0e+12", "log10_rate_constant_per_s": {"rev-vdW-DF2": [3.5, 5.1, 6.2], "r²SCAN+rVV10": [3.1, 4.7, 5.9], "optB88-vdW": [3.0, 4.7, 5.8], "RPBE": [2.4, 4.1, 5.4], "range": [1.1, 1.0, 0.8], "range_without_RPBE": [0.5, 0.4, 0.4]}}}, "in_rev-vdW-DF2": {"apart": {"CHC(C)NCHC*": "C to 3 Ni (×3); C to 1 Ni", "CH*": "C to 3 Ni", "CCHNCC*": "C to 3 Ni (×2); C to 1 Ni"}, "along_the_path": {"before": {"eV_against_the_top_on_the_structures_mesh": -0.68, "parting_C5–C7_Å": 1.46, "bonded": "C to 3 Ni (×3); C to 1 Ni"}, "top": {"eV_against_the_top_on_the_structures_mesh": 0.0, "parting_C5–C7_Å": 1.94, "bonded": "C to 3 Ni (×3); C to 1 Ni"}, "after": {"eV_against_the_top_on_the_structures_mesh": -0.52, "parting_C5–C7_Å": 2.78, "bonded": "C to 3 Ni (×3); C to 1 Ni"}}, "at_the_top": {"bonds_to_the_slab_Å": {"C1–Ni(s)": [1.85, 1.86, 1.87], "C5–Ni(s)": [1.97], "C6–Ni(s)": [1.85, 1.86, 2.03], "C7–Ni(s)": [1.87, 1.87, 1.95]}, "own_bonds_Å": {"C1–C2": 1.44, "C2–H3": 1.1, "C2–N4": 1.32, "N4–C5": 1.32, "C5–C6": 1.38, "C7–H8": 1.1}, "bader_charge_e": -1.2, "bader_charges_e": {"C1": -0.45, "C2": 0.58, "H3": 0.08, "N4": -1.15, "C5": 0.41, "C6": -0.35, "C7": -0.44, "H8": 0.11}, "work_function_eV": {"clean": 5.33, "with_it": 5.08}, "d_band_centre_of_the_bonded_atoms_when_clean_eV": -1.46, "moment_of_the_cell_μB": {"clean": 41.45, "with_it": 37.37}, "largest_move_of_a_slab_atom_Å": 0.18, "wavenumbers_cm-1": "437i 144 231 290 339 387 406 430 446 458 477 521 543 597 694 834 864 973 1107 1295 1358 1446 2988 3036", "structure_Å": "C1 0.00 0.00 1.22; C2 0.46 0.23 2.56; H3 -0.21 0.00 3.40; N4 1.68 0.63 2.86; C5 2.55 1.02 1.95; C6 3.67 0.57 1.29; C7 2.33 2.84 1.30; H8 2.29 3.22 2.33; Ni(s) -1.34 -0.78 0.17; Ni(s) -0.18 1.39 0.02; Ni(s) 1.12 -0.83 0.00; Ni(s) 2.29 1.36 0.03; Ni(s) 3.62 -0.84 0.08; Ni(s) 4.86 1.34 0.11; Ni(s) 1.08 3.52 0.08; Ni(s) 3.59 3.51 0.09"}}, "run_times": ["a search for a fragment's poses with the learned potential PET-MAD (72 atoms): 662 s on 16 vCPUs (AMD EPYC).", "a search for a step's saddles with the learned potential PET-MAD (72 atoms): 789 s on 16 vCPUs (Intel Xeon).", "rev-vdW-DF2 search for a saddle and its ends in our DFT code, with the learned potential PET-MAD choosing the steps (72 atoms): 661 s on 16 vCPUs (AMD EPYC).", "rev-vdW-DF2 relaxation of a slab in our DFT code (64 atoms): 78 s on 16 vCPUs (AMD EPYC).", "rev-vdW-DF2 single point on a slab in our DFT code, with a search for lower electronic states, 3 runs (64 to 72 atoms): 145 to 306 s each on 16 vCPUs (AMD EPYC, Intel Xeon).", "r²SCAN+rVV10 single point on a slab in our DFT code, with a search for lower electronic states, 2 runs (64 to 72 atoms): 550 to 1,299 s each on 16 vCPUs (Intel Xeon).", "optB88-vdW single point on a slab in our DFT code, with a search for lower electronic states, 2 runs (64 to 72 atoms): 158 to 199 s each on 16 vCPUs (AMD EPYC).", "RPBE single point on a slab in our DFT code, with a search for lower electronic states, 2 runs (64 to 72 atoms): 170 to 316 s each on 16 vCPUs (Intel Xeon).", "searches for saddles and their ends with a learned potential, and not DFT (72 atoms): 5 s on one shared H100.", "rev-vdW-DF2 force constants of an adsorbate by finite differences in our DFT code, 2 runs (72 atoms): 419 to 744 s each on 16 vCPUs (AMD EPYC)."]}